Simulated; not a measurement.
{"formula": "Ca3Al2As4", "space_group": "C2/c", "property": "point defect", "of": {"defect": "interstitial H"}, "method": {"name": "HSE06 supercell at one k-point, with the atoms held where r²SCAN left them after a search in PBEsol, and corrected for its size", "program": "VASP 6.6.1, with our DFT code for the band gap and the permittivities, and pydefect 0.10.1 for the correction", "known_error": "Hydrogen's levels were 0.09 eV from measured ones on average in eight semiconductors."}, "notes": ["Only its likeliest places were calculated, so a lower one may have been missed. Only the nearest neighbours are listed, so longer bonds may be left out.", "The remaining notes are on the crystal's structure and ground state.", "The gap in r²SCAN is typically 20 to 30% too narrow, by our tests."], "caution": "Some of these results are doubtful; see the notes after them.", "values": {"host_band_gap_eV": 1.73, "stable_charges": [1, -1], "transition_levels": [{"charges": "+1/-1", "above_valence_band_eV": 0.43, "below_conduction_band_eV": 1.3}]}, "structure": {"cell": {"a": 12.982, "b": 10.108, "c": 6.636, "beta": 90.79}, "sites": [["Ca", "4e", 0, 0.0988, 0.25], ["Ca", "8f", 0.1214, 0.372, 0.9758], ["Al", "8f", 0.2038, 0.1241, 0.5891], ["As", "8f", 0.1115, 0.3294, 0.4763], ["As", "8f", 0.1544, 0.088, 0.9381]], "relaxed_in": "r²SCAN", "starting_structure": "a calculated one from the Materials Project"}, "ground_state": {"method": "r²SCAN", "program": "our DFT code", "energy_above_hull_meV_per_atom": 0, "magnetic_order": "none"}, "notes_on_the_results": {"notes": ["Charges from +1 to −1 were calculated, in a supercell of 54 atoms whose images lie 10.1 Å apart. There, at one mean-value k-point, away from Γ, VASP relaxed a range of defect structures with PBEsol, and then, with r²SCAN, the best at each charge that the defect held. A relaxation stops, often at its first step in the second functional, once it is predicted to gain under 4 meV more in the first or 8 meV in the second, and that gain is counted. One that runs out of steps may have up to 50 meV left. The size correction (after Kumagai and Oba) uses a static permittivity of 14 to 24 by axis.", "VASP then ran HSE06 on three of the defect's structures and on the perfect cell, with the atoms held. Those are the states that were stable in r²SCAN or might become so, and the hybrid hasn't tested any other charge. The valence-band top is the perfect cell's highest level, moved by r²SCAN's step from its k-point to the true top, and the gap of 1.7 eV is HSE06's by our DFT code.", "As the Fermi level rises through the gap, the defect's charge goes from +1 to −1. (+1/−1) lies 0.43 eV above the valence-band top and 1.30 eV below the conduction-band bottom. It takes more than one electron at once (negative U), and there the charge 0 lies 0.41 eV higher by a hydrogen-like estimate.", "Counting from the valence-band top, the study from r²SCAN's energies, in the same gap, has (+1/−1) at 0.36 eV.", "At a charge of +1, it has 1 As at 1.57 Å. At a charge of −1, it has 4 Ca at 2.27 to 2.38 Å.", "The best structure at a charge of −1 came from the search for a trapped hole, one of whose distortions stays when the hole is taken out. That search was then made again. Each of those new best structures, as PBEsol had it, was also relaxed at the charges beside its own, which gave no clearly lower state in which the defect holds its charge. Such a structure was kept in place of the first search's only if r²SCAN put it over 0.05 eV lower, both with and without the size correction and the band edges' moves.", "Another form of this crystal is 4 meV per atom lower, so this one may be unstable to a distortion that this supercell can't hold."]}, "run_times": {"this_property": ["Our DFT code, r²SCAN single point (18 atoms, 24 k-points): 9 s on 4 vCPUs (AMD EPYC).", "Our DFT code, HSE06 single point with band energies (18 atoms, 36 k-points, bands at 1 k-point): 2.3 min on 32 vCPUs (AMD EPYC).", "Our DFT code, r²SCAN single point with band energies (18 atoms, 50 k-points, bands at 4 k-points): 15 s on 4 vCPUs (AMD EPYC).", "Our DFT code, r²SCAN DFPT Γ-point phonons, permittivity and Born charges with their ground state (18 atoms, 54 k-points, further k-points of its own for the field's response): 3.0 min on 16 vCPUs (AMD EPYC).", "pydefect, finite-size charge corrections, 23 runs: 2 to 3 s each on 4 vCPUs, summing to 51 s.", "Its runs, timed or not, include those on the perfect crystal, and the semilocal search for the defect's structures."]}}